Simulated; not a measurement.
{"formula": "Al2O3", "space_group": "P2_1/c", "property": "refractive index and optical absorption", "method": {"name": "r²SCAN by independent particles, moved to HSE06's gap, without excitons, local fields, phonons or spin–orbit coupling", "program": "dft", "known_error": "In our tests on 54 crystals with direct gaps over 1.2 eV, it missed the refractive index measured below the gap by 3% on average, while Abbe numbers were about a quarter too high, and absorption near the edge was often only half the measured."}, "notes": ["The onsets share the error of HSE06's gap. In our tests on 19 crystals other than halides to which it gave over 6 eV, HSE06 missed the measured gap, mostly an edge of absorption, by 0.65 eV on average, and was usually too narrow.", "The remaining notes are on the crystal's structure and ground state.", "The gap in r²SCAN is typically 20 to 30% too narrow, by our tests."], "values": {"refractive_index_at_long_wavelengths": 1.64, "electronic_permittivity": 2.68, "refractive_index_at_589_nm": 1.65, "refractive_index_at_589_nm_by_polarisation": {"along b": 1.64, "at 15° from a": 1.65, "at 44° from c": 1.67}, "birefringence_at_long_wavelengths": 0.026, "birefringence_at_589_nm": 0.027, "abbe_number": 72, "onset_of_direct_absorption_at_1_per_μm_eV": 6.57, "onset_above_band_gap_eV": 0.19, "onset_of_direct_absorption_at_10_per_μm_eV": 7.59, "direct_absorption_at_589_nm_per_μm": 0, "efficiency_of_an_ideal_solar_cell_0.5_μm_thick_by_direct_absorption_percent": 0.0}, "measured": ["Measured on Al2O3 (R-3c): electronic permittivity 3.1 (single crystal, 300 K).", "Measured on Al2O3 (phase not stated): electronic permittivity 3.1 (from n squared).", "Measured on Al2O3 (sapphire, R-3c): refractive index 1.76 (visible).", "Measured on Al2O3 (phase not stated): refractive index 1.7466 (single crystal, at 1529.52 nm, in the basal plane, 297 K).", "Measured on Al2O3 (sapphire, R-3c): refractive index 1.76 (birefringent).", "Measured on Al2O3 (sapphire, R-3c): refractive index 1.76 (single crystal, at 1000 nm, in the basal plane).", "Measured on Al2O3 (rhombohedral, R-3c): refractive index 1.75 (293 K).", "Measured on Al2O3 (sapphire, R-3c): refractive index 1.769 (single crystal, at 579 nm, in the basal plane, 298 K).", "Measured on Al2O3 (corundum, R-3c): size of the birefringence 0.008 (ruby and sapphire varieties).", "Measured on Al2O3 (sapphire, R-3c): size of the birefringence 0.008 (single crystal, at 1053 nm).", "Measured on Al2O3 (phase not stated): size of the birefringence 0.008."], "structure": {"cell": {"a": 5.343, "b": 8.266, "c": 5.421, "beta": 118.4}, "sites": [["Al", "4e", 0.0345, 0.156, 0.2396], ["Al", "4e", 0.4482, 0.0429, 0.7323], ["O", "4e", 0.1796, 0.2048, 0.5999], ["O", "4e", 0.25, 0.5196, 0.8281], ["O", "4e", 0.3256, 0.6094, 0.3939]], "relaxed_in": "r²SCAN", "starting_structure": "a calculated one from the Alexandria database"}, "ground_state": {"method": "r²SCAN", "program": "dft", "energy_above_hull_meV_per_atom": 109, "magnetic_order": "none"}, "notes_on_the_results": {"notes": ["Every transition is moved up by 1.04 eV, which makes the least direct gap 6.37 eV, as in HSE06. That is also its band gap.", "The transition across r²SCAN's least direct gap, at Γ, is forbidden or nearly so: its Kane energy 2|p|²/m is under 0.01 eV. The first transition at that point whose mean Kane energy is 1 eV or more lies 0.05 eV higher.", "Some polarisation reaches 1 per μm at 6.44 eV, and at 6.95 eV all of them do, a spread of 0.51 eV. The first polarisation lies along b and the last at 23° from a, 90° apart.", "The remaining notes are on the crystal's structure and ground state.", "The crystal lies 109 meV per atom above another structure of this formula, a measured one (COD 2300448) in space group R-3c."]}, "run_times": {"this_property": ["HSE06 single point with band energies (20 atoms, 24 k-points, bands at 4 k-points): 14 s on 16 vCPUs (Intel Xeon).", "r²SCAN single point with independent-particle optics (20 atoms, 90 k-points, 99 bands, k·p interpolation between the k-points): 52 s on 4 vCPUs (Intel Xeon).", "r²SCAN single point with independent-particle optics (20 atoms, 90 k-points, 1 k-point for the optics, 34 empty bands): 19 s on 4 vCPUs (Intel Xeon).", "Together these used 8.5 vCPU-minutes."]}}